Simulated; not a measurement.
{"formula": "VMnFeRu", "space_group": "F-43m", "property": "optical response and colour of a metal", "method": {"name": "r²SCAN", "program": "dft", "known_error": "In our tests on 21 metals, its reflectance near 633 nm missed the measured one by 4 percentage points in the median, but by 19 to 28 in copper, TiN and AuAl₂, and in an earlier test by 38 in VN."}, "notes": ["The spectrum is that of independent particles, without local fields or spin–orbit coupling. The free electrons' damping isn't calculated, but taken as 0.1 eV. The transitions between bands are smeared by 0.1 eV, and their lifetimes, which would smooth peaks and dips, are left out.", "A reflectance is a flat surface's at normal incidence, and the colour is that of its mirror reflection in daylight. They and ε are means over polarisations. The film is free-standing and has that mean ε, and the sunlight is AM1.5G. The sphere is far smaller than the wavelength, and a value for a range is a mean over photon energy.", "These are the figures of the magnetic order that is given, and can change much with that order. The plasma energy and colour can be far off if the moments are false. Its magnetic order, with its orbitals, has less symmetry than the structure, and so adds to any difference between polarisations. Domains, or warmth, would average that part out.", "The lowest plasmon is taken as the first energy at which ε₁ rises through zero with an ε₂ under 2, or under 5 if that zero is sharp. The strongest peak of energy loss can lie far higher. Over 8 eV ε₁ often grazes zero, so the plasmon can be many eV wide, and another zero could have counted. Its energy hasn't been tested against measurement.", "The remaining notes are on the crystal's structure and ground state.", "r²SCAN puts the magnetic metals Cr, Fe and Co too low in energy beside many of their compounds, so one that has been made can seem unstable, most of all where that element is among its competing phases.", "r²SCAN can give a metal moments that are too large, or that the real one lacks, and can choose the wrong order."], "caution": "The crystal's structure or ground state is in some doubt; see the notes after the results.", "structure": {"cell": {"a": 5.906}, "sites": [["V", "4a", 0, 0, 0], ["Mn", "4b", 0.5, 0.5, 0.5], ["Fe", "4c", 0.25, 0.25, 0.25], ["Ru", "4d", 0.75, 0.75, 0.75]], "relaxed_in": "r²SCAN", "starting_structure": "a calculated one from the Alexandria database"}, "values": {"unscreened_plasma_energy_of_free_electrons_eV": 2.56, "polarisation_of_plasmon_and_onset": "in the direction in which the crystal conducts best", "lowest_plasmon_eV": 10.9, "interband_onset_eV": null, "reflectance_percent": {"450 nm": 64, "550 nm": 64, "633 nm": 62, "650 nm": 62}, "permittivity_at_633_nm": {"ε1": 1.4, "ε2": 37}, "interband_ε2": {"0.5 eV": 71, "0.75 eV": 62, "1 eV": 67, "1.25 eV": 50, "1.5 eV": 49, "2 eV": 36, "3 eV": 21, "5 eV": 9.7}, "colour_CIELAB": {"L*": 84, "a*": -2, "b*": 0, "C*": 2}, "sunlight_absorbed_by_an_opaque_piece_percent": 35, "daylight_through_a_10_nm_film_percent": 11, "width_of_hyperbolic_range_eV": null, "absorption_of_a_small_sphere_in_water_um2_per_um3": {"400 to 700 nm": 8.9, "700 to 1350 nm": 2.8}, "mean_interband_ε2_from_800_to_2500_nm": 59}, "ground_state": {"method": "r²SCAN", "program": "dft", "energy_above_hull_meV_per_atom": 111, "magnetic_order": "antiferromagnetic"}, "notes_on_the_results": {"notes": ["The free electrons' plasma energy is 2.56 eV (2.7 at 45° from c, 2.7 at 35° from a and 2.3 at 55° from a). The plasmon is given for light polarised in the direction in which the crystal conducts best. That polarisation's ε₁ first rises through zero at 0.37 eV, but with an ε₂ of 107 that is too damped to count as a plasmon. The lowest zero that is sharp, or has little loss, is the plasmon at 10.90 eV.", "For light polarised in the direction in which the crystal conducts best, the ε₂ of the transitions between bands is already over 1 at 0.3 eV, the lowest energy that is looked at, so no onset is given. A clear window, in which it stays under 1 just above the plasmon, is looked for only where the plasmon lies under 5 eV.", "At 633 nm, depending on the polarisation, the reflectance runs from 59 to 64%, a contrast of 5 points.", "The absorption of a small sphere of it in water has no strong, clear peak between 0.5 and 5 eV, but rises to 50 μm² per μm³ by 5 eV. The sphere's plasmon needs ε₁ near −3.5 and a small ε₂.", "From 0.98 eV to 1.33 eV, ε₁ is negative for one polarisation and positive for another, and that is the widest of several such stretches. But to count as hyperbolic it has to be larger in size than ε₂ in both, and no such range is 0.05 eV wide. Within that stretch it comes nearest at 1.24 eV, where ε is −3.3 + 48i at 55° from a and 14 + 52i at 35° from a.", "The order of its spins splits polarisations that the structure makes alike, so its contrast between polarisations and any hyperbolic range may owe something to that order, and aren't given as values.", "The remaining notes are on the crystal's structure and ground state.", "In its magnetic order, a distortion strains the crystal by up to 1.2% and shifts atoms by up to 0.05 Å, which is averaged out in the structure that is given."]}, "run_times": {"this_property": ["r²SCAN single point with independent-particle optics (8 atoms, 864 k-points, 135 bands, k·p interpolation between the k-points, spin-polarised): 5.1 min on 4 vCPUs (Intel Xeon)."]}}